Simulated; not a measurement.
{"formula": "Sr10Mg5WMo4O30", "space_group": "P-1", "property": "relaxed structure and formation energy", "method": {"name": "r²SCAN", "program": "dft", "known_error": "On oxides and halides in our tests, it missed measured formation enthalpies by 0.07 eV per atom and volumes by 1% on average. Its competing phases and elements may have used any of our builds. Put on one zero, their energies agreed within 0.13 meV per atom in nine of ten, but about one magnetic run in fifty ended in another state."}, "notes": ["The values with spin–orbit coupling rest on a further run, with no atom moved. All the others leave it out.", "The hull is built from a list of measured and predicted phases of these elements, in the same method. Most of those were relaxed by a learned potential and then loosely by DFT, which in a few left the potential's cell as it was.", "In our tests the cohesive energies of 22 transition metals missed by 0.4 eV per atom on average, and a compound carries its elements' errors in proportion.", "A label such as Sr1 counts that element's sites, in the structure's order.", "Our list of phases has no other structure of this formula, so none was compared.", "The relaxed crystal is itself among the listed phases, one from the Materials Project.", "The gap in r²SCAN is typically 20 to 30% too narrow, by our tests."], "caution": "Some of these results are doubtful; see the notes after them.", "structure": {"cell": {"a": 5.561, "b": 5.596, "c": 23.002, "alpha": 89.49, "beta": 83.06, "gamma": 60.21}, "sites": [["Sr", "2i", 0.1001, 0.95, 0.8501], ["Sr", "2i", 0.1004, 0.4498, 0.3493], ["Sr", "2i", 0.3001, 0.35, 0.05], ["Sr", "2i", 0.2995, 0.8501, 0.5506], ["Sr", "2i", 0.5001, 0.7499, 0.2499], ["Mg", "1a", 0, 0, 0], ["Mg", "2i", 0.2, 0.4, 0.1998], ["Mg", "2i", 0.4004, 0.7999, 0.4002], ["W", "1g", 0, 0.5, 0.5], ["Mo", "2i", 0.1999, 0.9001, 0.7001], ["Mo", "2i", 0.4, 0.3, 0.9001], ["O", "2i", -0.0081, 0.7624, 0.2517], ["O", "2i", 0.0351, 0.2226, 0.2585], ["O", "2i", 0.0617, 0.9339, 0.3549], ["O", "2i", 0.139, 0.4662, 0.845], ["O", "2i", 0.1646, 0.1776, 0.9413], ["O", "2i", 0.2084, 0.6374, 0.9482], ["O", "2i", 0.1935, 0.1623, 0.4517], ["O", "2i", 0.2359, 0.6234, 0.4591], ["O", "2i", 0.2596, 0.3344, 0.5556], ["O", "2i", 0.3389, 0.8663, 0.0449], ["O", "2i", 0.3646, 0.5776, 0.1411], ["O", "2i", 0.4084, 0.0374, 0.1481], ["O", "2i", 0.3918, 0.5629, 0.6519], ["O", "2i", 0.4347, 0.0231, 0.659], ["O", "2i", 0.4613, 0.7339, 0.7552]], "relaxed_in": "r²SCAN", "before_relaxation": {"source": "a calculated one from the Materials Project", "space_group": "P-1", "cell": {"a": 5.573, "b": 5.585, "c": 23.055, "alpha": 89.58, "beta": 83.16, "gamma": 60.1}, "sites": [["Sr", "2i", 0.0988, 0.9498, 0.8503], ["Sr", "2i", 0.101, 0.4503, 0.349], ["Sr", "2i", 0.2981, 0.3504, 0.0501], ["Sr", "2i", 0.3017, 0.8497, 0.5504], ["Sr", "2i", 0.4975, 0.7507, 0.2501], ["Mg", "1a", 0, 0, 0], ["Mg", "2i", 0.1989, 0.4007, 0.1998], ["Mg", "2i", 0.3983, 0.8012, 0.4001], ["W", "1g", 0, 0.5, 0.5], ["Mo", "2i", 0.2009, 0.8995, 0.7002], ["Mo", "2i", 0.4003, 0.2998, 0.9001], ["O", "2i", 0.0116, 0.757, 0.2536], ["O", "2i", 0.0258, 0.2326, 0.2588], ["O", "2i", 0.0538, 0.9545, 0.3566], ["O", "2i", 0.1466, 0.4456, 0.8432], ["O", "2i", 0.1738, 0.1673, 0.941], ["O", "2i", 0.1877, 0.6431, 0.9463], ["O", "2i", 0.214, 0.1556, 0.4537], ["O", "2i", 0.2278, 0.6332, 0.4592], ["O", "2i", 0.2532, 0.3542, 0.5575], ["O", "2i", 0.3459, 0.8458, 0.043], ["O", "2i", 0.3732, 0.5678, 0.1408], ["O", "2i", 0.3875, 0.0437, 0.1461], ["O", "2i", 0.4128, 0.5565, 0.654], ["O", "2i", 0.4268, 0.0322, 0.6593], ["O", "2i", 0.4547, 0.7536, 0.7571]]}}, "values": {"formation_energy_eV_per_atom": -2.922, "energy_above_hull_meV_per_atom": 0, "cohesive_energy_eV_per_atom": 5.77, "band_gap_eV": 2.61, "density_g_per_cm3": 5.52, "volume_Å3_per_atom": 12.31, "magnetic_order": "none", "formation_energy_with_spin_orbit_eV_per_atom": -2.921, "band_gap_with_spin_orbit_eV": 2.61, "dimensions_of_bonding": 3, "is_polar": false, "nearest_neighbours_Å": {"Mo–O": 1.91, "W–O": 1.92, "Mg–O": 2.05, "Sr–O": 2.61}, "neighbours": {"Sr1, Sr2, Sr3, Sr4 and Sr5": "12 O at 2.61 to 3.02 Å [SrO₁₂ cuboctahedron]", "Mg1, Mg2 and Mg3": "6 O at 2.05 to 2.07 Å [MgO₆ octahedron]", "W": "6 O at 1.92 Å [WO₆ octahedron]", "Mo1 and Mo2": "6 O at 1.91 to 1.92 Å [MoO₆ octahedron]", "O1, O6, O12 and O13": "1 Mo at 1.92 Å, 1 Mg at 2.06 to 2.07 Å and 4 Sr at 2.77 to 2.79 Å", "O2, O3, O4, O5, O10, O11, O14 and O15": "1 Mo at 1.91 Å, 1 Mg at 2.06 Å and 4 Sr (2 at 2.61 and 2 at 2.99 to 3.00 Å)", "O7": "1 W at 1.92 Å, 1 Mg at 2.06 Å and 4 Sr (2 at 2.78 and 2 at 2.79 Å)", "O8 and O9": "1 W at 1.92 Å, 1 Mg at 2.05 Å and 4 Sr (2 at 2.61 to 2.62 and 2 at 3.00 to 3.02 Å)"}, "shortest_distances_of_other_pairs_Å": {"Sr–Mg": 3.41, "Sr–Mo": 3.41, "Sr–W": 3.42, "Sr–Sr": 3.92, "Mg–W": 3.93, "Mg–Mo": 3.93}, "lowest_mixture_of_other_formulas": [{"formula": "Sr2MgMoO6", "space_group": "I4/m", "share_of_atoms": 0.8, "formation_energy_eV_per_atom": -2.898, "structure_is_from": "the Materials Project"}, {"formula": "Sr2MgWO6", "space_group": "I4/m", "share_of_atoms": 0.2, "formation_energy_eV_per_atom": -3.019, "structure_is_from": "the Materials Project"}], "energy_above_that_mixture_meV_per_atom": 0}, "notes_on_the_results": {"notes": ["DFT reaches this structure both by itself and after a learned potential has taken the relaxation's first steps. No distortion of lower symmetry was looked for, except any that an order of spins or orbitals brings, so the crystal may be unstable against one.", "Through their 12 O, Sr1, Sr3 and Sr5 each share faces with 6 Sr, 4 Mg and 4 Mo, and corners with 12 Sr. Through its 12 O, Sr2 shares faces with 6 Sr, 4 Mg, 1 W and 3 Mo, and corners with 12 Sr. Through its 12 O, Sr4 shares faces with 6 Sr, 4 Mg, 3 W and 1 Mo, and corners with 12 Sr. Through their 6 O, Mg1 and Mg2 each share faces with 8 Sr, and corners with 6 Mo. Through its 6 O, Mg3 shares faces with 8 Sr, and corners with 3 W and 3 Mo. Through its 6 O, W shares faces with 8 Sr, and corners with 6 Mg. Through its 6 O, each Mo shares faces with 8 Sr, and corners with 6 Mg.", "The formation energy is relative to fcc Sr (ferromagnetic in r²SCAN, unlike the real metal; the moments lower that metal by about 8 meV per Sr atom), hcp Mg, bcc W, bcc Mo and O₂ molecules.", "No moments survive from a start with parallel spins.", "Whether the band gap is direct is left open, since the calculated cell is nearly 5 copies of a smaller one, whose bands it folds together."]}, "run_times": {"relaxation_and_ground_state": ["The learned potential PET-MAD, first guess at the structure, which DFT may not use (50 atoms): 26 s on 4 vCPUs (AMD EPYC).", "r²SCAN single point, 4 runs (50 atoms): from 14 s (16 k-points) to 32 s (70 k-points) on 16 vCPUs (AMD EPYC), summing to 90 s.", "r²SCAN relaxation, 3 runs (50 atoms, 16 k-points): from 17 s (3 steps) to 65 s (13 steps) on 16 vCPUs (AMD EPYC), summing to 2.2 min.", "r²SCAN single point with band energies, 4 runs (50 atoms, 16 k-points): from 23 s (bands at 15 k-points) to 51 s (bands at 82 k-points) on 16 vCPUs (AMD EPYC), summing to 2.5 min.", "r²SCAN+SOC single point with band energies (50 atoms, 16 k-points, bands at 12 k-points): 63 s on 16 vCPUs (AMD EPYC).", "Together these used 2.0 vCPU-hours."]}}